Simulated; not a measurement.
{"formula": "Na3La3SnS8", "space_group": "R-3m", "property": "electric field gradients and quadrupole couplings", "method": {"name": "r²SCAN+rVV10", "program": "dft", "known_error": "In our tests on 74 crystals, 83 quadrupole couplings of various elements lay typically 10% from the measured ones, and within 25% four times in five, though small ones can be far off."}, "notes": ["The gradients are for atoms at rest. Vzz is the tensor's principal value of largest size. A coupling is the size of eQVzz/h, for the isotope's tabulated quadrupole moment Q (Stone, IAEA, INDC(NDS)-0833, 2021). A site's number counts its element's sites in the structure's order.", "Spin–orbit coupling is left out, which can move the gradients at and beside Sn. In our tests it moved some heavy elements' by next to nothing, and Bi's in Bi₂Se₃ by over half.", "The remaining notes are on the crystal's structure and ground state.", "The gap in r²SCAN+rVV10 is typically 20 to 30% too narrow, by our tests."], "values": {"sites": {"Na": {"Vzz_1e21_V_per_m2": -0.31, "asymmetry": 0.29, "Vzz_axis": "at 40° to its shortest bond (to S)", "isotope": "23Na", "quadrupole_coupling_size_MHz": 0.773, "highest_NQR_line_MHz": 0.392}, "La": {"Vzz_1e21_V_per_m2": 9.92, "asymmetry": 0.13, "isotope": "139La", "quadrupole_coupling_size_MHz": 49.4, "highest_NQR_line_MHz": 10.6}, "Sn": {"Vzz_1e21_V_per_m2": -1.21, "asymmetry": 0.0}, "S1": {"Vzz_1e21_V_per_m2": 0.86, "asymmetry": 0.0, "isotope": "33S", "quadrupole_coupling_size_MHz": 1.45, "highest_NQR_line_MHz": 0.723}, "S2": {"Vzz_1e21_V_per_m2": 9.21, "asymmetry": 0.04, "isotope": "33S", "quadrupole_coupling_size_MHz": 15.5, "highest_NQR_line_MHz": 7.73}}}, "structure": {"cell": {"a": 8.254, "c": 19.661}, "sites": [["Na", "9d", 0.5, 0, 0.5], ["La", "9e", 0.5, 0, 0], ["Sn", "3a", 0, 0, 0], ["S", "6c", 0, 0, 0.2539], ["S", "18h", 0.1504, 0.8496, 0.0755]], "relaxed_in": "r²SCAN+rVV10", "starting_structure": "a calculated one from the Alexandria database"}, "ground_state": {"method": "r²SCAN+rVV10", "program": "dft", "energy_above_hull_meV_per_atom": 71, "magnetic_order": "none"}, "run_times": {"this_property": ["r²SCAN+rVV10 single point with electric field gradients (15 atoms, 5×5×5 k-mesh): 26 s on 4 vCPUs (Intel Xeon)."]}}